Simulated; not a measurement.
{"formula": "Sr2Cu2O5", "space_group": "Ima2", "property": "relaxed structure and formation energy", "method": {"name": "r²SCAN", "program": "dft", "known_error": "On oxides and halides in our tests, it missed measured formation enthalpies by 0.07 eV per atom and volumes by 1% on average. Its competing phases and elements may have used any of our builds. Put on one zero, their energies agreed within 0.13 meV per atom in nine of ten, but about one magnetic run in fifty ended in another state."}, "notes": ["The hull is built from a list of measured and predicted phases of these elements, in the same method. Most of those were relaxed by a learned potential and then loosely by DFT, which in a few left the potential's cell as it was.", "In our tests the cohesive energies of 22 transition metals missed by 0.4 eV per atom on average, and a compound carries its elements' errors in proportion.", "The states at the Fermi level are averaged over about 0.1 eV.", "A label such as Cu1 counts that element's sites, in the structure's order.", "The formation energy is relative to fcc Sr (ferromagnetic in r²SCAN, unlike the real metal; the moments lower that metal by about 8 meV per Sr atom), fcc Cu and O₂ molecules.", "The relaxed crystal is itself among the listed phases, one from the Materials Project.", "Without a U, r²SCAN can turn an insulating oxide or halide with moments into a metal.", "r²SCAN can give a metal moments that are too large, or that the real one lacks, and can choose the wrong order."], "structure": {"cell": {"a": 15.99, "b": 5.387, "c": 5.432}, "sites": [["Sr", "8c", 0.1096, 0.0021, 0], ["Cu", "4a", 0, 0, 0.5007], ["Cu", "4b", 0.25, 0.5575, 0.0259], ["O", "4b", 0.25, 0.6317, 0.3523], ["O", "8c", 0.0019, 0.7488, 0.2529], ["O", "8c", 0.1394, 0.0183, 0.4922]], "relaxed_in": "r²SCAN", "before_relaxation": {"source": "a calculated one from the Alexandria database", "space_group": "Ima2", "cell": {"a": 15.993, "b": 5.499, "c": 5.516}, "sites": [["Sr", "8c", 0.109, 0.0043, 0], ["Cu", "4a", 0, 0, 0.4995], ["Cu", "4b", 0.25, 0.5607, 0.0274], ["O", "4b", 0.25, 0.6325, 0.3553], ["O", "8c", 0.0028, 0.748, 0.2526], ["O", "8c", 0.1386, 0.0233, 0.4903]]}}, "values": {"formation_energy_eV_per_atom": -1.709, "energy_above_hull_meV_per_atom": 110, "cohesive_energy_eV_per_atom": 4.55, "band_gap_eV": 0.0, "states_at_fermi_level_per_eV_per_atom": 0.23, "unenhanced_sommerfeld_coefficient_mJ_per_K2_per_mol_of_atoms": 0.55, "density_g_per_cm3": 5.43, "volume_Å3_per_atom": 13.0, "magnetic_order": "antiferromagnetic", "kind_of_order_is_decided_in_this_method": true, "net_moment_μB_per_formula_unit": 0.0, "dimensions_of_bonding": 3, "is_polar": true, "nearest_neighbours_Å": {"Cu–O": 1.82, "Sr–O": 2.49}, "neighbours": {"Sr": "9 O at 2.49 to 2.84 Å", "Cu1": "6 O (2 at 1.91, 2 at 1.92 and 2 at 2.23 Å) [CuO₆ octahedron, uneven bonds]", "Cu2": "4 O (3 at 1.82 and 1 at 1.92 Å) [CuO₄, with angles of 98, 107 and 152°]", "O1": "2 Cu at 1.82 and 1.92 Å (132° apart) and 2 Sr at 2.49 Å", "O2": "2 Cu at 1.91 and 1.92 Å (178° apart) and 4 Sr at 2.57 to 2.62 Å", "O3": "2 Cu at 1.82 and 2.23 Å (163° apart) and 4 Sr at 2.63 to 2.84 Å"}, "shortest_distances_of_other_pairs_Å": {"Sr–Cu": 3.2, "Cu–Cu": 3.42, "Sr–Sr": 3.5}, "lowest_mixture_of_other_formulas": [{"formula": "SrCu2O4", "space_group": "I4_1/a", "share_of_atoms": 0.518, "formation_energy_eV_per_atom": -1.467, "structure_is_by_analogy": true}, {"formula": "Sr4Cu2O7", "space_group": "P2_1/c", "share_of_atoms": 0.481, "formation_energy_eV_per_atom": -2.198, "structure_is_from": "the Materials Project"}], "energy_above_that_mixture_meV_per_atom": 110}, "notes_on_the_results": {"notes": ["DFT reaches this structure both by itself and after a learned potential has taken the relaxation's first steps. No distortion of lower symmetry was looked for, except any that an order of spins or orbitals brings, so the crystal may be unstable against one.", "Through its 9 O, Sr shares faces with 5 Sr and 4 Cu, edges with 2 Cu, and corners with 9 Sr and 2 Cu. Through its 6 O, Cu1 shares faces with 8 Sr, and corners with 6 Cu (Cu–O–Cu 163 to 178°). Through its 4 O, Cu2 shares edges with 4 Sr, and corners with 4 Sr and 4 Cu (Cu–O–Cu 132 to 163°).", "Another structure of this formula, one from the Materials Project in space group Pbam, lies 55 meV per atom below the crystal. That structure has a formation energy of −1.764 eV per atom and 12.3 Å³ per atom, and is listed with 18 atoms in its primitive cell. On its own mesh of k-points, that structure's gap is zero in r²SCAN. The Materials Project or the COD lists a sample in that space group.", "Its electrons could fill whole bands, but these overlap the next by at least 0.73 eV."]}, "run_times": {"relaxation_and_ground_state": ["The learned potential PET-MAD, first guess at the structure, which DFT may not use (18 atoms): 10 s on 4 vCPUs (Intel Xeon).", "r²SCAN single point, 4 runs (18 atoms): from 21 s (144 k-points, light settings) to 35 s (36 k-points, spin-polarised) on 4 vCPUs (AMD EPYC), summing to 1.8 min.", "r²SCAN single point, 10 runs: from 13 s (18 atoms, 144 k-points, spin-polarised, light settings) to 80 s (36 atoms, 196 k-points, spin-polarised) on 16 vCPUs (AMD EPYC), summing to 6.3 min.", "r²SCAN relaxation, 6 runs: from 19 s (18 atoms, 64 k-points, spin-polarised, 5 steps) to 4.1 min (36 atoms, 196 k-points, spin-polarised, 6 steps) on 16 vCPUs (AMD EPYC), summing to 6.8 min.", "r²SCAN single point with band energies (36 atoms, 196 k-points, bands at 120 k-points, spin-polarised): 3.0 min on 16 vCPUs (AMD EPYC).", "Together these used 4.4 vCPU-hours."]}}